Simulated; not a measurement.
{"formula": "CdMnCrS4", "space_group": "Imma", "property": "electric field gradients and quadrupole couplings", "method": {"name": "r²SCAN", "program": "dft", "known_error": "In our tests on 74 crystals, none a known magnet or with a U, 83 quadrupole couplings lay typically 10% from the measured ones, but small ones can be far off, and in four salts with nearly degenerate d orbitals Fe's Mössbauer splittings were mostly 1.6 to 3 times too large."}, "notes": ["The gradients are for atoms at rest. Vzz is the tensor's principal value of largest size. A coupling is the size of eQVzz/h, for the isotope's tabulated quadrupole moment Q (Stone, IAEA, INDC(NDS)-0833, 2021). A site's number counts its element's sites in the structure's order.", "The gradients are those of the magnetic state, whose order, uneven filling of the orbitals or slight distortion can give a site a gradient or an asymmetry that the structure's symmetry forbids. Where it makes a site's atoms differ, the largest is given. An NQR line leaves out the hyperfine field of that order, which would split it.", "The remaining notes are on the crystal's structure and ground state.", "Without a U, r²SCAN can turn an insulating sulfide or selenide with moments into a metal, as r²SCAN did GaV₄S₈ in our tests, though most such metals had no gap in HSE06 either.", "r²SCAN can give a metal moments that are too large, or that the real one lacks, and can choose the wrong order."], "caution": "Some of these results are doubtful; see the notes after them.", "values": {"sites": {"Cd": {"Vzz_1e21_V_per_m2": 2.1, "asymmetry": 0.12}, "Mn": {"Vzz_1e21_V_per_m2": -1.29, "asymmetry": 0.21, "Vzz_axis": "at 60° to its shortest bond (to S)", "isotope": "55Mn", "quadrupole_coupling_size_MHz": 10.3, "highest_NQR_line_MHz": 3.05}, "Cr": {"Vzz_1e21_V_per_m2": -1.04, "asymmetry": 0.26, "isotope": "53Cr", "quadrupole_coupling_size_MHz": 3.78, "highest_NQR_line_MHz": 1.91}, "S1": {"Vzz_1e21_V_per_m2": 1.88, "asymmetry": 0.78, "isotope": "33S", "quadrupole_coupling_size_MHz": 3.16, "highest_NQR_line_MHz": 1.73}, "S2": {"Vzz_1e21_V_per_m2": 2.55, "asymmetry": 0.34, "isotope": "33S", "quadrupole_coupling_size_MHz": 4.28, "highest_NQR_line_MHz": 2.18}}}, "structure": {"cell": {"a": 7.249, "b": 7.267, "c": 10.519}, "sites": [["Cd", "4e", 0, 0.25, 0.6291], ["Mn", "4c", 0.25, 0.25, 0.25], ["Cr", "4a", 0, 0, 0], ["S", "8h", 0, 0.0271, 0.2296], ["S", "8i", 0.221, 0.25, 0.0105]], "relaxed_in": "r²SCAN", "starting_structure": "a calculated one from the Alexandria database"}, "ground_state": {"method": "r²SCAN", "program": "dft", "energy_above_hull_meV_per_atom": 30, "magnetic_order": "ferromagnetic"}, "notes_on_the_results": {"notes": ["At Mn, a coarser mesh of k-points changes the gradient by 8%.", "By Löwdin's projections, Mn's d orbitals hold 5.29 electrons, and dxy + dx²−y² − (dxz + dyz)/2 − dz² is −0.04, with z along the axis of Vzz. These counts move charge from anions to cations, so they compare only between sites with like neighbours, and to about 0.03 electron. A positive imbalance makes Vzz more positive, but uneven p orbitals, which aren't counted, often outweigh it.", "At Cd, Cr, S1 and S2, a coarser mesh of k-points may change the gradient by up to a quarter, or by 0.04 × 10²¹ V/m² where it is small."]}, "run_times": {"this_property": ["r²SCAN single point with electric field gradients, 2 runs (14 atoms, spin-polarised): 65 s (300 k-points) and 2.8 min (9×9×9 k-mesh) on 16 vCPUs (Intel Xeon).", "r²SCAN single point (14 atoms, 300 k-points, spin-polarised): 59 s on 16 vCPUs (Intel Xeon).", "Together these used 77 vCPU-minutes."]}}